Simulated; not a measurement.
{"formula": "Mg2SnGeN4", "space_group": "Pmn2_1", "property": "surface energy and band edges", "of": {"face": "(1 0 0)", "terminations": ["SnGeN2, with N at 1.53 Å beneath it as cut", "N, with 2 Mg at 0.11 Å beneath it as cut"]}, "method": {"name": "r²SCAN on a slab", "program": "dft"}, "notes": ["The cut breaks 6.4 Mg–N (2.05 to 2.08 Å), 3.2 Ge–N (1.88 Å) and 3.2 Sn–N (2.09 Å) bonds per nm², for the two new faces together.", "The slab's two sides differ, so its energy and stress are their means, and any pair of numbers is in the order of the terminations.", "The slab is bare and stoichiometric. A learned potential (PET-OMat) chose its cut.", "The values leave out spin–orbit coupling.", "The remaining notes are on the crystal's structure and ground state.", "The gap in r²SCAN is typically 20 to 30% too narrow, by our tests."], "caution": "Some of these results are doubtful; see the notes after them.", "structure": {"cell": {"a": 6.532, "b": 5.856, "c": 5.329}, "sites": [["Mg", "4b", 0.249, 0.1658, 0], ["Sn", "2a", 0, 0.3462, 0.4962], ["Ge", "2a", 0, 0.6665, 0.9935], ["N", "2a", 0, 0.364, 0.1066], ["N", "2a", 0, 0.6693, 0.6445], ["N", "4b", 0.2337, 0.824, 0.1063]], "relaxed_in": "r²SCAN", "starting_structure": "a calculated one from the Alexandria database", "slab": {"atoms": 48, "thickness_A": 19.6, "surface_cell": {"a": 5.33, "b": 5.86, "gamma": 90.0}}}, "values": {"mean_surface_energy_J_per_m2": null, "ionisation_energy_eV": null, "electron_affinity_eV": null}, "ground_state": {"method": "r²SCAN", "program": "dft", "energy_above_hull_meV_per_atom": 19, "magnetic_order": "none"}, "notes_on_the_results": {"notes": ["As cut, the slab has an electric field inside, from a polar cut or from charge that passes between its sides, and it wasn't relaxed. Another termination of this face needn't have one. Such a field tilts a slab's levels, and makes its energy depend on its thickness. So its figures are unreliable, and none is given as a value."], "on_the_method": {"known_error": "None applies, since it gives no value."}}, "run_times": {"this_property": ["The learned potential PET-OMat, first guess at the structure, which DFT may not use (16 atoms): 11 s on 4 vCPUs (AMD EPYC).", "The learned potential PET-OMat, screening and relaxations of candidate slabs, 4 runs (at most 128 atoms): from 88 s (1 face) to 5.1 min (13 faces) on 16 vCPUs, summing to 11 min.", "r²SCAN relaxation in a fixed cell, 2 runs (cell with vacuum): 66 s (32 atoms, 12 k-points, 4 steps) and 90 s (48 atoms, 8 k-points, 5 steps) on 4 vCPUs (Intel Xeon).", "r²SCAN single point, 4 runs: from 12 s (16 atoms, 80 k-points) to 43 s (48 atoms, 12 k-points, cell with vacuum) on 4 vCPUs, summing to 1.7 min.", "r²SCAN relaxation in a fixed cell, 4 runs (cell with vacuum): from 22 s (48 atoms, 12 k-points, 4 steps) to 2.2 min (80 atoms, 8 k-points, 4 steps) on 16 vCPUs (Intel Xeon), summing to 4.3 min.", "r²SCAN single point, 11 runs: from 20 s (48 atoms, 16 k-points, cell with vacuum) to 3.0 min (48 atoms, 110 k-points, cell with vacuum) on 16 vCPUs (Intel Xeon), summing to 13 min.", "r²SCAN single point, 5 runs: from 17 s (16 atoms, 4×4×4 k-mesh) to 41 s (48 atoms, 6 k-points, cell with vacuum) on 4 vCPUs (Intel Xeon), summing to 2.2 min.", "r²SCAN single point with band energies, 3 runs (bands at 22 k-points, cell with vacuum): from 79 s (48 atoms, 16 k-points) to 4.3 min (80 atoms, 24 k-points) on 16 vCPUs (Intel Xeon), summing to 7.9 min.", "r²SCAN single point with band energies, 2 runs (16 atoms, bands at 1 k-point): 11 s (36 k-points) and 13 s (54 k-points) on 4 vCPUs (Intel Xeon).", "HSE06 single point with band energies (16 atoms, 54 k-points, bands at 2 k-points): 23 s on 16 vCPUs (Intel Xeon).", "HSE06 single point, 3 runs (cell with vacuum): from 63 s (32 atoms, 6 k-points) to 3.3 min (48 atoms, 8 k-points) on 16 vCPUs (Intel Xeon), summing to 6.1 min.", "Together these used 12 vCPU-hours.", "These runs were for 5 cuts of its faces together."]}}